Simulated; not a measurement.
{"property": "hyperfine couplings of a paramagnetic defect, as ESR and ENDOR would see them", "host": "silicon", "formula": "Si", "defect": "N on a site of Si next to S on a site of Si", "symbol": "N_Si–S_Si", "charge": 0, "spin_S": "1/2", "method": "Every coupling is calculated by DFT, and not measured, in the plane-wave PAW program VASP 6.6.1 (a patched build), with the tensors as in Szász, Hornos, Marsman and Gali (Phys. Rev. B 88, 075202). Each is under its method's name: the screened hybrid HSE06; DD-PBE0, an unscreened hybrid with a share of 1/ε∞ = 0.089 of exact exchange (with ε∞ from HSE06 in our DFT code); the meta-GGA r²SCAN; or the GGA PBEsol. With less exact exchange a trapped carrier tends to spread further. The cell has 216 sites, on r²SCAN's lattice from our DFT code, with the Γ point alone, a cutoff of 400 eV and the PAW files N, S_GW and Si_GW. The starting structure and the spin came from an earlier search over sites, shapes and spins, in r²SCAN and HSE06 in our DFT code. HSE06 relaxed it at that spin, aiming at forces under 0.05 eV/Å. Each method was then made self-consistent at that one structure and spin, from HSE06's orbitals. To show the one k-point's error, which is probably smaller in the hybrids, PBEsol was also run on a 2×2×2 Monkhorst–Pack mesh. The contact term includes VASP's perturbative term for the core's polarisation at N, which VASP finds with a GGA's potential in every method. It leaves out the frozen core's polarisation at S and Si. The calculation is scalar-relativistic, with no spin–orbit coupling, and so has no g shift and no orbital term. It has no vibrations either. Nuclear spins, moments and abundances are from EasySpin's table, after Stone (IAEA INDC(NDS)-0658 and 0650).", "lab_check": "For nuclei other than transition-metal guests' own, the method passed its check against 73 measured couplings of 45 centres: HSE06's median error in a coupling's size was 7%, with 65 within 30%. DD-PBE0's was 7%, r²SCAN's 10% and PBEsol's 19%. HSE06's median error in 16 measured quadrupole couplings' sizes was 8%, and 58 of 71 centres had the point group of their source's model. Signs weren't checked, and many of the measured values were read from abstracts or from others' tables. Another 8 measured centres have no finished calculation.", "known_error": "In tests in HSE06 on a few centres, the largest coupling of the atom with the most spin changed by up to 7% in a cell twice as large (5 centres, in SiC, AlN, Si₃N₄ and HfO₂), by up to 3% with a higher cutoff and finer grids (9 centres), and by under 1% when relaxed further (10). In the first two of those tests, weaker couplings changed by up to 11% and 6%. All of those were at the Γ point. For five more centres in smaller cells of InGaZnO₄, In₂O₃ and ZnO, three of them at a mean-value point, the higher cutoff and finer grids changed none by over 4%. In narrower gaps the spin reaches further, and the errors are larger: for Se⁺ in Si, in PBEsol, 512 sites on a mesh changed the nearest Si's coupling by about 20%, and a weaker one by over a factor of two. Each PAW file was tested on a few small radicals or free ions, against all-electron X2C in PySCF in the same functional, with the coupling's operator by our own code. Each isotope below has VASP's error in a for the worst test with s-like spin, and for the worst with pure p or d spin, whose a comes from polarisation alone, where there was such a test. Those errors are percentages of the all-electron HSE06 value, and a positive one lies on the side away from zero. With p or d spin, much of r²SCAN's and PBEsol's difference from HSE06 in a is this error in the core's treatment, so b and the atoms' spins compare the functionals more fairly. The field gradients weren't tested in that way. Quadrupole couplings of B, Zn, Ga, Ge and In may be somewhat off. Searching 61 defects again, with three times the random moves, found a lower state at 7 of their 183 stable charges (4%).", "definitions": "Couplings are for H = S·A·I, with the state's whole spin S, and include the sign of the isotope's magnetic moment. The isotropic part a is the contact term. The axial part b is half of the dipolar principal value of largest size, so an axial tensor has a + 2b along its axis and a − b across it. At g = 2, 28.0 MHz splits a line by 1 mT. Vzz is the electric field gradient's principal value of largest size, and η is |Vxx − Vyy|/|Vzz|. In the methods other than HSE06, b and Vzz are from the principal values whose axes lie nearest to HSE06's. An atom's spin is the net spin, in electrons, of all the space that is nearer to it than to any other atom, so a vacancy's is shared among its neighbours. The parts by angular momentum are those within its PAW sphere, which misses much of a diffuse orbital and can take in some of a neighbour's. Places are in Å from the defect's middle. They and the axes are in the Cartesian frame of the primitive cell below. A small v is a vacancy.", "notes": ["In HSE06 26% of the net spin lies on the half of the cell's atoms that are furthest from the defect and from its main spins, so the cell is too small for this state, and its couplings would be quite different in a real crystal.", "In PBEsol on the mesh a level is partly filled, or a filled one lies above an empty one, so there the state isn't a gapped ground state at this spin.", "In PBEsol the largest coupling of the atom with the most spin differs between the one k-point and the mesh by 26% of the larger, so the other methods' values may be rough too."], "structure_in_HSE06": {"in_words": "One S lies on a 4-fold site of Si, with 3 Si at 2.31 Å. One N lies 0.64 Å from a 4-fold site of Si, with 3 Si at 1.83 Å. Those two atoms are 3.26 Å apart.", "atoms_as_element_x_y_z_spin": ["S 0.94 0.94 -0.94 0.03", "N -0.94 -0.94 0.94 0.01", "Si -1.80 0.42 1.80 0.02", "Si -1.80 -1.80 -0.42 0.02", "Si 0.42 -1.80 1.80 0.02", "Si 2.21 -0.51 -2.21 0.06", "Si -0.51 2.21 -2.21 0.06", "Si 2.21 2.21 0.51 0.06"]}, "spin_on_all_atoms_by_element": {"HSE06": {"N": 0.01, "S": 0.03, "Si": 0.96}, "DD-PBE0": {"N": 0.02, "S": 0.03, "Si": 0.96}, "r²SCAN": {"N": 0.02, "S": 0.03, "Si": 0.96}, "PBEsol": {"N": 0.02, "S": 0.03, "Si": 0.95}, "PBEsol on the mesh": {"N": 0.01, "S": 0.03, "Si": 0.96}}, "isotopes": {"³³S": {"I": "3/2", "γ/2π_MHz/T": 3.272, "Q_barn": -0.0678, "natural_abundance_percent": 0.76, "tests_on_radicals": {"with s-like spin": {"all_electron_a_in_HSE06_MHz": 230, "VASP's_error_percent": {"HSE06": 1, "r²SCAN": -3, "PBEsol": 3}}, "with pure p spin": {"all_electron_a_in_HSE06_MHz": 34.3, "VASP's_error_percent": {"HSE06": -1, "r²SCAN": -18, "PBEsol": 18}}, "VASP's_error_in_b_in_HSE06_percent": 0}}, "¹⁴N": {"I": "1", "γ/2π_MHz/T": 3.078, "Q_barn": 0.02044, "natural_abundance_percent": 99.632, "tests_on_radicals": {"with s-like spin": {"all_electron_a_in_HSE06_MHz": 127, "VASP's_error_percent": {"HSE06": 2, "r²SCAN": 13, "PBEsol": 5}}, "with pure p spin": {"all_electron_a_in_HSE06_MHz": 26.2, "VASP's_error_percent": {"HSE06": 6, "r²SCAN": 67, "PBEsol": 22}}, "VASP's_error_in_b_in_HSE06_percent": 3}}, "²⁹Si": {"I": "1/2", "γ/2π_MHz/T": -8.465, "natural_abundance_percent": 4.6832, "tests_on_radicals": {"with s-like spin": {"all_electron_a_in_HSE06_MHz": -416, "VASP's_error_percent": {"HSE06": 1, "r²SCAN": -5, "PBEsol": 2}}, "with pure p spin": {"all_electron_a_in_HSE06_MHz": -145, "VASP's_error_percent": {"HSE06": 3, "r²SCAN": -15, "PBEsol": 8}}, "VASP's_error_in_b_in_HSE06_percent": -1}}}, "about_the_shells": "No symmetry was imposed on the runs. The approximate point group has those of the crystal's operations that keep the nearby atoms within 0.07 Å (0.2 Å in a flexible network, if its bonds match), and the main spins and their couplings within 15%, in HSE06 or on a mesh if one was run. Spins and tensors are averaged over it, since the supercell and its k-point often have less symmetry than the defect. Where they split like nuclei by more than that, the group found is too low. A shell is the nuclei of one element that lie about as far from the defect's middle and whose principal values match within about 5% of the largest, by symmetry or by chance. Its values are their mean, and its place, neighbours and axis are those of one of them. Only the defect's own atoms, those with the most spin and the most strongly coupled are given, and none that lies nearly as close to the defect's image in the next cell. The values are for one frozen structure, whose spin can be gathered on fewer atoms than ESR finds. A real centre that hops or tunnels between like distortions shows their average, and one on another of the host's sites may differ.", "approximate_point_group": "C3v", "shells": [{"nucleus": "³³S", "count": 1, "role": "the defect's own", "place_Å": "0.94 0.94 -0.94", "from_the_nearest_atom_with_the_most_spin_Å": 2.31, "neighbours": "3 Si at 2.31 Å", "spin_on_each_atom": {"HSE06": 0.028, "DD-PBE0": 0.028, "r²SCAN": 0.025, "PBEsol": 0.027, "PBEsol on the mesh": 0.029}, "spin_in_its_sphere_in_HSE06": {"s": 0.024, "p": -0.006, "d": 0.002}, "isotropic_a_MHz": {"HSE06": 137, "DD-PBE0": 126, "r²SCAN": 129, "PBEsol": 107, "PBEsol on the mesh": 103}, "axial_b_MHz": {"HSE06": 1.35, "DD-PBE0": 1.02, "r²SCAN": 1.44, "PBEsol": 0.58, "PBEsol on the mesh": 0.74}, "principal_values_in_HSE06_MHz": [140, 136, 136], "axis_of_b_in_HSE06": "0.58 0.58 -0.58", "quadrupole_coupling_eQVzz/h_MHz": {"HSE06": 25.7, "DD-PBE0": 24.9, "r²SCAN": 24.7, "PBEsol": 23.7, "PBEsol on the mesh": 24.4}, "η_in_HSE06": 0.0}, {"nucleus": "¹⁴N", "count": 1, "role": "the defect's own", "place_Å": "-0.94 -0.94 0.94", "from_the_nearest_atom_with_the_most_spin_Å": 4.48, "neighbours": "3 Si at 1.83 Å", "spin_on_each_atom": {"HSE06": 0.014, "DD-PBE0": 0.016, "r²SCAN": 0.016, "PBEsol": 0.018, "PBEsol on the mesh": 0.015}, "spin_in_its_sphere_in_HSE06": {"s": 0.007, "p": 0.003}, "isotropic_a_MHz": {"HSE06": 22.5, "DD-PBE0": 22.7, "r²SCAN": 23.2, "PBEsol": 20.4, "PBEsol on the mesh": 21.9}, "core's_part_of_a_in_HSE06_MHz": 0.36, "axial_b_MHz": {"HSE06": 0.35, "DD-PBE0": 0.39, "r²SCAN": 0.41, "PBEsol": 0.48, "PBEsol on the mesh": 0.27}, "principal_values_in_HSE06_MHz": [23.2, 22.2, 22.2], "axis_of_b_in_HSE06": "0.58 0.58 -0.58", "quadrupole_coupling_eQVzz/h_MHz": {"HSE06": -3.46, "DD-PBE0": -3.3, "r²SCAN": -3.32, "PBEsol": -3.01, "PBEsol on the mesh": -3.15}, "η_in_HSE06": 0.0}, {"nucleus": "²⁹Si", "count": 3, "role": "the one with the most spin in HSE06", "place_Å": "2.21 -0.51 -2.21", "neighbours": "1 S at 2.31 Å and 3 Si at 2.33 to 2.35 Å", "spin_on_each_atom": {"HSE06": 0.063, "DD-PBE0": 0.059, "r²SCAN": 0.063, "PBEsol": 0.051, "PBEsol on the mesh": 0.049}, "spin_in_its_sphere_in_HSE06": {"s": 0.002, "p": 0.018, "d": 0.001}, "isotropic_a_MHz": {"HSE06": -16.8, "DD-PBE0": -15.2, "r²SCAN": -21.2, "PBEsol": -12.8, "PBEsol on the mesh": -22.0}, "axial_b_MHz": {"HSE06": -5.89, "DD-PBE0": -5.73, "r²SCAN": -6.11, "PBEsol": -4.98, "PBEsol on the mesh": -4.41}, "principal_values_in_HSE06_MHz": [-28.6, -10.9, -10.9], "axis_of_b_in_HSE06": "0.61 -0.52 -0.61"}, {"nucleus": "²⁹Si", "count": 6, "place_Å": "0.79 6.21 4.64", "from_the_nearest_atom_with_the_most_spin_Å": 5.92, "neighbours": "4 Si at 2.36 to 2.37 Å", "spin_on_each_atom": {"HSE06": 0.008, "DD-PBE0": 0.008, "r²SCAN": 0.008, "PBEsol": 0.007, "PBEsol on the mesh": 0.008}, "spin_in_its_sphere_in_HSE06": {"s": 0.002, "p": 0.001}, "isotropic_a_MHz": {"HSE06": -16.4, "DD-PBE0": -15.5, "r²SCAN": -15.1, "PBEsol": -15.1, "PBEsol on the mesh": -12.9}, "axial_b_MHz": {"HSE06": -0.43, "DD-PBE0": -0.42, "r²SCAN": -0.46, "PBEsol": -0.34, "PBEsol on the mesh": -0.38}, "principal_values_in_HSE06_MHz": [-17.2, -16.0, -15.8], "axis_of_b_in_HSE06": "0.87 -0.27 -0.42"}, {"nucleus": "²⁹Si", "count": 6, "place_Å": "2.14 4.84 3.26", "from_the_nearest_atom_with_the_most_spin_Å": 3.8, "neighbours": "4 Si at 2.35 to 2.38 Å", "spin_on_each_atom": {"HSE06": 0.011, "DD-PBE0": 0.011, "r²SCAN": 0.011, "PBEsol": 0.011, "PBEsol on the mesh": 0.009}, "spin_in_its_sphere_in_HSE06": {"s": 0.002, "p": 0.001, "d": 0.001}, "isotropic_a_MHz": {"HSE06": -14.8, "DD-PBE0": -14.2, "r²SCAN": -14.6, "PBEsol": -13.1, "PBEsol on the mesh": -9.42}, "axial_b_MHz": {"HSE06": -0.65, "DD-PBE0": -0.62, "r²SCAN": -0.72, "PBEsol": -0.56, "PBEsol on the mesh": -0.4}, "principal_values_in_HSE06_MHz": [-16.1, -14.6, -13.7], "axis_of_b_in_HSE06": "0.93 -0.04 0.36"}, {"nucleus": "²⁹Si", "count": 6, "caution": "Some of these results are doubtful; see the notes after them.", "place_Å": "-1.92 -4.58 -3.43", "from_the_nearest_atom_with_the_most_spin_Å": 5.92, "neighbours": "4 Si at 2.35 to 2.41 Å", "spin_on_each_atom": {"HSE06": 0.007, "DD-PBE0": 0.007, "r²SCAN": 0.007, "PBEsol": 0.007, "PBEsol on the mesh": 0.007}, "spin_in_its_sphere_in_HSE06": {"s": 0.001, "p": 0.001}, "isotropic_a_MHz": {"HSE06": -13.2, "DD-PBE0": -13.1, "r²SCAN": -13.5, "PBEsol": -12.5, "PBEsol on the mesh": -8.12}, "axial_b_MHz": {"HSE06": -0.47, "DD-PBE0": -0.47, "r²SCAN": -0.56, "PBEsol": -0.44, "PBEsol on the mesh": -0.36}, "principal_values_in_HSE06_MHz": [-14.1, -13.0, -12.4], "axis_of_b_in_HSE06": "0.92 -0.05 0.40", "notes_on_the_results": {"caution": ["Between the one k-point and the mesh, PBEsol differs by over a third in this shell's largest hyperfine coupling, so every method is rough there."]}}, {"nucleus": "²⁹Si", "count": 3, "place_Å": "4.87 -0.57 0.57", "from_the_nearest_atom_with_the_most_spin_Å": 3.84, "neighbours": "4 Si at 2.35 to 2.36 Å", "spin_on_each_atom": {"HSE06": 0.007, "DD-PBE0": 0.007, "r²SCAN": 0.007, "PBEsol": 0.007, "PBEsol on the mesh": 0.007}, "spin_in_its_sphere_in_HSE06": {"s": 0.001, "p": 0.001}, "isotropic_a_MHz": {"HSE06": -12.6, "DD-PBE0": -11.8, "r²SCAN": -12.2, "PBEsol": -11.6, "PBEsol on the mesh": -10.4}, "axial_b_MHz": {"HSE06": -0.51, "DD-PBE0": -0.45, "r²SCAN": -0.55, "PBEsol": -0.35, "PBEsol on the mesh": -0.41}, "principal_values_in_HSE06_MHz": [-13.6, -12.2, -12.1], "axis_of_b_in_HSE06": "0.69 0.51 -0.51"}, {"nucleus": "²⁹Si", "count": 3, "caution": "Some of these results are doubtful; see the notes after them.", "place_Å": "-1.80 -1.80 -0.42", "from_the_nearest_atom_with_the_most_spin_Å": 4.58, "neighbours": "1 N at 1.83 Å and 3 Si at 2.36 to 2.42 Å", "spin_on_each_atom": {"HSE06": 0.019, "DD-PBE0": 0.02, "r²SCAN": 0.021, "PBEsol": 0.019, "PBEsol on the mesh": 0.019}, "spin_in_its_sphere_in_HSE06": {"s": 0.001, "p": 0.003, "d": 0.001}, "isotropic_a_MHz": {"HSE06": -5.02, "DD-PBE0": -5.37, "r²SCAN": -7.12, "PBEsol": -4.56, "PBEsol on the mesh": -11.9}, "axial_b_MHz": {"HSE06": -1.09, "DD-PBE0": -1.19, "r²SCAN": -1.24, "PBEsol": -1.21, "PBEsol on the mesh": -0.82}, "principal_values_in_HSE06_MHz": [-7.19, -4.05, -3.82], "axis_of_b_in_HSE06": "0.66 0.66 0.35", "notes_on_the_results": {"caution": ["Between the one k-point and the mesh, PBEsol differs by over a third in this shell's largest hyperfine coupling, so every method is rough there."]}}], "agreement_between_methods": {"about": "Each is against HSE06. The overlap is 1 − Σ|s − s′|/Σ(|s| + |s′|) over all atoms, and is 1 where their spins are the same. The counts and the mean are over the shells above that have a principal value of 5 MHz or more in HSE06, and the mean is of the changes' sizes, in the principal value whose axis lies nearest to that of HSE06's largest.", "DD-PBE0": {"overlap_of_the_atoms'_spins": 0.98, "shells_with_the_same_sign_of_a": "8 of 8", "same_strongest_shell": true, "mean_change_in_the_largest_principal_value_percent": 5}, "r²SCAN": {"overlap_of_the_atoms'_spins": 0.98, "shells_with_the_same_sign_of_a": "8 of 8", "same_strongest_shell": true, "mean_change_in_the_largest_principal_value_percent": 9}, "PBEsol": {"overlap_of_the_atoms'_spins": 0.95, "shells_with_the_same_sign_of_a": "8 of 8", "same_strongest_shell": true, "mean_change_in_the_largest_principal_value_percent": 11}}, "host_crystal": {"space_group": "Fd-3m", "primitive_cell_Å": ["0.0000 2.7221 -2.7221", "-2.7221 -2.7221 0.0000", "0.0000 2.7221 2.7221"], "supercell_matrix": [[-3, -6, -3], [-3, 0, 3], [-3, 0, -3]], "nearest_image_Å": 16.3}, "run_times": ["a rough start in PBEsol or PBEsol+U, an HSE06 relaxation, and the couplings in HSE06 and then in the three other methods, and in PBEsol on a mesh, in VASP (216 atoms): 5,611 s on 32 vCPUs (AMD EPYC)."]}